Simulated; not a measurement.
{"material": "amorphous Y₁O₁.₂₉N₀.₁₄ on 4H-SiC", "family": "amorphous insulators on GaN and silicon carbide", "design": {"channel": "4H-SiC", "host": "Y", "guest": "Y", "share": 0.1, "nitrogen": 0.1}, "what": "one periodic stack of amorphous Y₁O₁.₂₉N₀.₁₄ and 4H-SiC(0001), with two interfaces", "formula": "Y38C120H24N6O60Si120", "method": "Quenched from the melt with the learned potential PET-MAD, and partly relaxed in r²SCAN with the channel's inner planes held. The barriers use this stack's line-up, HSE06 edges for the channel, and dielectric-dependent PBE0 edges for the vibrating glass. The channel is two mirrored halves, whose backs are capped with hydrogen and face each other across a gap.", "check_against_measurements": {"summary": "Barriers for holes were compared with 18 photoemission values from three groups, mostly of simple oxides on GaN. A change of insulator within one group's values was 0.63 eV off, against 1.03 eV for predicting no change, but among the metal oxides alone it was hardly better than predicting no change. Barriers for electrons failed the same check (1.6 eV off, no better than no change), and oxynitrides, the interface's own dipole and the other properties are unchecked.", "properties": {"barrier for holes": {"bar": "missed, with an error in a change of 0.63 eV, where 0.5 was allowed and predicting no change gives 1.03", "least_change_taken_as_resolved": "0.65 eV"}}, "failed": {"barrier for electrons": "an error in a change of 1.63 eV, against a bar of 0.50 and 1.60 for predicting no change"}}, "known_limit": "Against 12 measured cases on GaN and SiC, ten of this method's conduction edges were within about 0.8 eV, as often high as low. MgO's was about 3 eV too low, and that of an oxide of Al and Ti 1.5 eV too high. So a change in the barrier for electrons between insulators was no better than predicting none.", "caveats": ["By our own rule, a cell is partly crystallised if its cations' strongest Bragg peak is over half a perfect crystal's. Glassy ones have 0.15 to 0.4 of it, and some lie between.", "The hybrid's gaps of these glasses can miss those of real films by about 2 eV either way. Silica's is 9.9 eV against a measured 8.9 (Afanas'ev and Stesmans, 2000), and MgO's barriers on GaN are 2.3 eV for holes and 0.1 for electrons, against a measured 1.2 and 2.8 (Supardan and colleagues, 2019)."], "quench_ps": 13.8, "partly_crystallised": false, "strongest_bragg_peak_of_the_cations": 0.3, "barriers_ev": {"electrons": -0.447, "holes": 1.615}, "r2scan_gap_at_one_k_point_ev": 1.179, "largest_force_left_ev_angstrom": 0.483, "structure_from_learned_potential": {"lattice_angstrom": [[9.228, 5.328, 0.0], [-9.228, 5.328, 0.0], [0.0, 0.0, 47.18]], "sites_fractional": [["Si", 0.9915, 0.4974, 0.5808], ["Si", 0.1714, 0.835, 0.5822], ["Si", 0.9993, 0.9977, 0.5802], ["Si", 0.164, 0.3372, 0.5799], ["Si", 0.3293, 0.6659, 0.5829], ["Si", 0.3262, 0.1709, 0.5817], ["Si", 0.4949, 0.5029, 0.5808], ["Si", 0.6645, 0.8352, 0.5735], ["Si", 0.5033, 0.0163, 0.5868], ["Si", 0.6637, 0.341, 0.5805], ["Si", 0.8358, 0.6713, 0.5795], ["Si", 0.837, 0.1704, 0.5812], ["C", 0.1644, 0.6657, 0.5684], ["C", 0.3352, 0.0052, 0.5693], ["C", 0.1609, 0.1678, 0.567], ["C", 0.3313, 0.5038, 0.5672], ["C", 0.4975, 0.839, 0.5706], ["C", 0.4952, 0.3358, 0.5675], ["C", 0.6661, 0.6687, 0.5668], ["C", 0.8331, 0.0011, 0.5674], ["C", 0.6684, 0.1722, 0.5691], ["C", 0.8304, 0.5035, 0.5665], ["C", 0.0039, 0.8351, 0.5671], ["C", 0.9979, 0.3351, 0.5665], ["Si", 0.166, 0.666, 0.5281], ["Si", 0.3343, 0.0014, 0.5287], ["Si", 0.166, 0.1667, 0.5274], ["Si", 0.3324, 0.5005, 0.5275], ["Si", 0.4984, 0.8347, 0.5279], ["Si", 0.4986, 0.3331, 0.5277], ["Si", 0.6665, 0.6663, 0.5266], ["Si", 0.834, 0.0009, 0.5267], ["Si", 0.6663, 0.1676, 0.5285], ["Si", 0.8331, 0.5003, 0.5271], ["Si", 0.0018, 0.8337, 0.5274], ["Si", 0.9995, 0.334, 0.5272], ["C", 0.1667, 0.5, 0.5142], ["C", 0.3333, 0.8333, 0.5142], ["C", 0.1667, 1.0, 0.5142], ["C", 0.3333, 0.3333, 0.5142], ["C", 0.5, 0.6667, 0.5142], ["C", 0.5, 0.1667, 0.5142], ["C", 0.6667, 0.5, 0.5142], ["C", 0.8333, 0.8333, 0.5142], ["C", 0.6667, 1.0, 0.5142], ["C", 0.8333, 0.3333, 0.5142], ["C", 0.0, 0.6667, 0.5142], ["C", 0.0, 0.1667, 0.5142], ["Si", 0.1667, 0.5, 0.4741], ["Si", 0.3333, 0.8333, 0.4741], ["Si", 0.1667, 1.0, 0.4741], ["Si", 0.3333, 0.3333, 0.4741], ["Si", 0.5, 0.6667, 0.4741], ["Si", 0.5, 0.1667, 0.4741], ["Si", 0.6667, 0.5, 0.4741], ["Si", 0.8333, 0.8333, 0.4741], ["Si", 0.6667, 1.0, 0.4741], ["Si", 0.8333, 0.3333, 0.4741], ["Si", 0.0, 0.6667, 0.4741], ["Si", 0.0, 0.1667, 0.4741], ["C", 0.1667, 0.6667, 0.4607], ["C", 0.3333, 0.0, 0.4607], ["C", 0.1667, 0.1667, 0.4607], ["C", 0.3333, 0.5, 0.4607], ["C", 0.5, 0.8333, 0.4607], ["C", 0.5, 0.3333, 0.4607], ["C", 0.6667, 0.6667, 0.4607], ["C", 0.8333, 0.0, 0.4607], ["C", 0.6667, 0.1667, 0.4607], ["C", 0.8333, 0.5, 0.4607], ["C", 0.0, 0.8333, 0.4607], ["C", 0.0, 0.3333, 0.4607], ["Si", 0.1667, 0.6667, 0.4207], ["Si", 0.3333, 0.0, 0.4207], ["Si", 0.1667, 0.1667, 0.4207], ["Si", 0.3333, 0.5, 0.4207], ["Si", 0.5, 0.8333, 0.4207], ["Si", 0.5, 0.3333, 0.4207], ["Si", 0.6667, 0.6667, 0.4207], ["Si", 0.8333, 0.0, 0.4207], ["Si", 0.6667, 0.1667, 0.4207], ["Si", 0.8333, 0.5, 0.4207], ["Si", 0.0, 0.8333, 0.4207], ["Si", 0.0, 0.3333, 0.4207], ["C", 1.0, 0.5, 0.4075], ["C", 0.1667, 0.8333, 0.4075], ["C", 0.0, 0.0, 0.4075], ["C", 0.1667, 0.3333, 0.4075], ["C", 0.3333, 0.6667, 0.4075], ["C", 0.3333, 0.1667, 0.4075], ["C", 0.5, 0.5, 0.4075], ["C", 0.6667, 0.8333, 0.4075], ["C", 0.5, 1.0, 0.4075], ["C", 0.6667, 0.3333, 0.4075], ["C", 0.8333, 0.6667, 0.4075], ["C", 0.8333, 0.1667, 0.4075], ["Si", 1.0, 0.5, 0.3674], ["Si", 0.1667, 0.8333, 0.3674], ["Si", 0.0, 0.0, 0.3674], ["Si", 0.1667, 0.3333, 0.3674], ["Si", 0.3333, 0.6667, 0.3674], ["Si", 0.3333, 0.1667, 0.3674], ["Si", 0.5, 0.5, 0.3674], ["Si", 0.6667, 0.8333, 0.3674], ["Si", 0.5, 1.0, 0.3674], ["Si", 0.6667, 0.3333, 0.3674], ["Si", 0.8333, 0.6667, 0.3674], ["Si", 0.8333, 0.1667, 0.3674], ["C", 0.1667, 0.6667, 0.354], ["C", 0.3333, 0.0, 0.354], ["C", 0.1667, 0.1667, 0.354], ["C", 0.3333, 0.5, 0.354], ["C", 0.5, 0.8333, 0.354], ["C", 0.5, 0.3333, 0.354], ["C", 0.6667, 0.6667, 0.354], ["C", 0.8333, 0.0, 0.354], ["C", 0.6667, 0.1667, 0.354], ["C", 0.8333, 0.5, 0.354], ["C", 0.0, 0.8333, 0.354], ["C", 0.0, 0.3333, 0.354], ["H", 0.1667, 0.6667, 0.3313], ["H", 0.3333, 0.0, 0.3313], ["H", 0.1667, 0.1667, 0.3313], ["H", 0.3333, 0.5, 0.3313], ["H", 0.5, 0.8333, 0.3313], ["H", 0.5, 0.3333, 0.3313], ["H", 0.6667, 0.6667, 0.3313], ["H", 0.8333, 0.0, 0.3313], ["H", 0.6667, 0.1667, 0.3313], ["H", 0.8333, 0.5, 0.3313], ["H", 0.0, 0.8333, 0.3313], ["H", 0.0, 0.3333, 0.3313], ["Si", 0.0014, 0.5069, 0.9983], ["Si", 0.168, 0.8404, 0.9992], ["Si", 0.0052, 0.0079, 0.0004], ["Si", 0.1766, 0.3406, 0.9997], ["Si", 0.3336, 0.6664, 0.9991], ["Si", 0.3441, 0.1725, 0.9992], ["Si", 0.5047, 0.5063, 0.9983], ["Si", 0.6654, 0.8362, 0.9987], ["Si", 0.4933, 0.9938, 1.0], ["Si", 0.6689, 0.3414, 0.0013], ["Si", 0.836, 0.6769, 0.0013], ["Si", 0.8243, 0.1678, 0.9989], ["C", 0.168, 0.6713, 0.0123], ["C", 0.3332, 0.0026, 0.0137], ["C", 0.1737, 0.1723, 0.0127], ["C", 0.3377, 0.5042, 0.0134], ["C", 0.4992, 0.8323, 0.0133], ["C", 0.5028, 0.3402, 0.0135], ["C", 0.6675, 0.6716, 0.0133], ["C", 0.8341, 0.005, 0.0123], ["C", 0.6618, 0.1679, 0.0131], ["C", 0.837, 0.5073, 0.0134], ["C", 0.0034, 0.8408, 0.0137], ["C", 0.0006, 0.3356, 0.0108], ["Si", 0.1669, 0.6675, 0.0527], ["Si", 0.3331, 0.0003, 0.0533], ["Si", 0.1683, 0.1678, 0.0531], ["Si", 0.3345, 0.5009, 0.0532], ["Si", 0.4997, 0.8327, 0.0531], ["Si", 0.5001, 0.3346, 0.0533], ["Si", 0.6662, 0.6673, 0.0532], ["Si", 0.8332, 0.0008, 0.0528], ["Si", 0.6656, 0.1665, 0.0532], ["Si", 0.8343, 0.5014, 0.0534], ["Si", 0.0009, 0.8348, 0.0535], ["Si", 0.0001, 0.3337, 0.0524], ["C", 0.1667, 0.5, 0.0666], ["C", 0.3333, 0.8333, 0.0666], ["C", 0.1667, 1.0, 0.0666], ["C", 0.3333, 0.3333, 0.0666], ["C", 0.5, 0.6667, 0.0666], ["C", 0.5, 0.1667, 0.0666], ["C", 0.6667, 0.5, 0.0666], ["C", 0.8333, 0.8333, 0.0666], ["C", 0.6667, 1.0, 0.0666], ["C", 0.8333, 0.3333, 0.0666], ["C", 0.0, 0.6667, 0.0666], ["C", 0.0, 0.1667, 0.0666], ["Si", 0.1667, 0.5, 0.1067], ["Si", 0.3333, 0.8333, 0.1067], ["Si", 0.1667, 1.0, 0.1067], ["Si", 0.3333, 0.3333, 0.1067], ["Si", 0.5, 0.6667, 0.1067], ["Si", 0.5, 0.1667, 0.1067], ["Si", 0.6667, 0.5, 0.1067], ["Si", 0.8333, 0.8333, 0.1067], ["Si", 0.6667, 1.0, 0.1067], ["Si", 0.8333, 0.3333, 0.1067], ["Si", 0.0, 0.6667, 0.1067], ["Si", 0.0, 0.1667, 0.1067], ["C", 0.1667, 0.6667, 0.1201], ["C", 0.3333, 0.0, 0.1201], ["C", 0.1667, 0.1667, 0.1201], ["C", 0.3333, 0.5, 0.1201], ["C", 0.5, 0.8333, 0.1201], ["C", 0.5, 0.3333, 0.1201], ["C", 0.6667, 0.6667, 0.1201], ["C", 0.8333, 0.0, 0.1201], ["C", 0.6667, 0.1667, 0.1201], ["C", 0.8333, 0.5, 0.1201], ["C", 0.0, 0.8333, 0.1201], ["C", 0.0, 0.3333, 0.1201], ["Si", 0.1667, 0.6667, 0.1601], ["Si", 0.3333, 0.0, 0.1601], ["Si", 0.1667, 0.1667, 0.1601], ["Si", 0.3333, 0.5, 0.1601], ["Si", 0.5, 0.8333, 0.1601], ["Si", 0.5, 0.3333, 0.1601], ["Si", 0.6667, 0.6667, 0.1601], ["Si", 0.8333, 0.0, 0.1601], ["Si", 0.6667, 0.1667, 0.1601], ["Si", 0.8333, 0.5, 0.1601], ["Si", 0.0, 0.8333, 0.1601], ["Si", 0.0, 0.3333, 0.1601], ["C", 1.0, 0.5, 0.1733], ["C", 0.1667, 0.8333, 0.1733], ["C", 0.0, 0.0, 0.1733], ["C", 0.1667, 0.3333, 0.1733], ["C", 0.3333, 0.6667, 0.1733], ["C", 0.3333, 0.1667, 0.1733], ["C", 0.5, 0.5, 0.1733], ["C", 0.6667, 0.8333, 0.1733], ["C", 0.5, 1.0, 0.1733], ["C", 0.6667, 0.3333, 0.1733], ["C", 0.8333, 0.6667, 0.1733], ["C", 0.8333, 0.1667, 0.1733], ["Si", 1.0, 0.5, 0.2135], ["Si", 0.1667, 0.8333, 0.2135], ["Si", 0.0, 0.0, 0.2135], ["Si", 0.1667, 0.3333, 0.2135], ["Si", 0.3333, 0.6667, 0.2135], ["Si", 0.3333, 0.1667, 0.2135], ["Si", 0.5, 0.5, 0.2135], ["Si", 0.6667, 0.8333, 0.2135], ["Si", 0.5, 1.0, 0.2135], ["Si", 0.6667, 0.3333, 0.2135], ["Si", 0.8333, 0.6667, 0.2135], ["Si", 0.8333, 0.1667, 0.2135], ["C", 0.1667, 0.6667, 0.2268], ["C", 0.3333, 0.0, 0.2268], ["C", 0.1667, 0.1667, 0.2268], ["C", 0.3333, 0.5, 0.2268], ["C", 0.5, 0.8333, 0.2268], ["C", 0.5, 0.3333, 0.2268], ["C", 0.6667, 0.6667, 0.2268], ["C", 0.8333, 0.0, 0.2268], ["C", 0.6667, 0.1667, 0.2268], ["C", 0.8333, 0.5, 0.2268], ["C", 0.0, 0.8333, 0.2268], ["C", 0.0, 0.3333, 0.2268], ["H", 0.1667, 0.6667, 0.2495], ["H", 0.3333, 0.0, 0.2495], ["H", 0.1667, 0.1667, 0.2495], ["H", 0.3333, 0.5, 0.2495], ["H", 0.5, 0.8333, 0.2495], ["H", 0.5, 0.3333, 0.2495], ["H", 0.6667, 0.6667, 0.2495], ["H", 0.8333, 0.0, 0.2495], ["H", 0.6667, 0.1667, 0.2495], ["H", 0.8333, 0.5, 0.2495], ["H", 0.0, 0.8333, 0.2495], ["H", 0.0, 0.3333, 0.2495], ["Y", 0.4028, 0.8406, 0.6521], ["O", 0.1611, 0.345, 0.6142], ["Y", 0.1117, 0.6214, 0.8247], ["O", 0.9201, 0.573, 0.8494], ["O", 0.9936, 0.586, 0.9057], ["Y", 0.9797, 0.2405, 0.7049], ["Y", 0.9908, 0.7516, 0.8804], ["N", 0.0573, 0.3466, 0.9056], ["O", 0.5031, 0.523, 0.6143], ["O", 0.0336, 0.0913, 0.7296], ["Y", 0.6605, 0.5365, 0.6429], ["Y", 0.6643, 0.09, 0.8177], ["O", 0.1894, 0.8511, 0.842], ["O", 0.8012, 0.1655, 0.9637], ["Y", 0.591, 0.1613, 0.9413], ["Y", 0.0828, 0.1647, 0.6447], ["O", 0.1781, 0.8301, 0.6168], ["O", 0.0338, 0.0533, 0.9108], ["N", 0.3977, 0.7477, 0.7359], ["O", 0.99, 0.9833, 0.6147], ["N", 0.4501, 0.4698, 0.7353], ["Y", 0.7291, 0.4625, 0.8204], ["Y", 0.9998, 0.2142, 0.9423], ["Y", 0.5078, 0.9776, 0.7192], ["O", 0.6609, 0.8909, 0.7932], ["O", 0.6636, 0.3586, 0.615], ["Y", 0.4496, 0.2991, 0.7659], ["O", 0.186, 0.8624, 0.9051], ["O", 0.7469, 0.7962, 0.7376], ["O", 0.998, 0.5187, 0.9635], ["Y", 0.1502, 0.0158, 0.8146], ["O", 0.5889, 0.3338, 0.6703], ["Y", 0.3826, 0.8911, 0.879], ["Y", 0.8596, 0.0122, 0.7638], ["O", 0.27, 0.2281, 0.7939], ["O", 0.7629, 0.1337, 0.7337], ["O", 0.6751, 0.3526, 0.9668], ["O", 0.6831, 0.2666, 0.848], ["N", 0.5115, 0.0393, 0.6231], ["Y", 0.4013, 0.1421, 0.652], ["O", 0.9799, 0.9109, 0.785], ["O", 0.7928, 0.4937, 0.7336], ["O", 0.6382, 0.2703, 0.7873], ["Y", 0.9783, 0.5858, 0.6989], ["O", 0.305, 0.1794, 0.6156], ["O", 0.6681, 0.8398, 0.9643], ["Y", 0.8698, 0.6975, 0.7635], ["Y", 0.0138, 0.8286, 0.6431], ["O", 0.1615, 0.0371, 0.6685], ["Y", 0.3568, 0.5677, 0.7012], ["O", 0.3864, 0.112, 0.738], ["O", 0.8358, 0.6788, 0.6139], ["N", 0.6607, 0.6054, 0.7931], ["Y", 0.3616, 0.5113, 0.9329], ["Y", 0.7507, 0.8438, 0.6908], ["Y", 0.1245, 0.3225, 0.8075], ["Y", 0.1771, 0.002, 0.7162], ["O", 0.8537, 0.1663, 0.6153], ["Y", 0.6201, 0.4811, 0.7066], ["O", 0.3537, 0.7089, 0.9048], ["O", 0.566, 0.8764, 0.6836], ["O", 0.7163, 0.3446, 0.9081], ["O", 0.0798, 0.7714, 0.7333], ["O", 0.8068, 0.6964, 0.9075], ["O", 0.9195, 0.3819, 0.6733], ["Y", 0.7545, 0.2553, 0.6414], ["Y", 0.6244, 0.7126, 0.8287], ["O", 0.1786, 0.3612, 0.6767], ["O", 0.9667, 0.4762, 0.6149], ["O", 0.3675, 0.1732, 0.9647], ["O", 0.446, 0.1005, 0.9027], ["Y", 0.8318, 0.3377, 0.7595], ["O", 0.3237, 0.6656, 0.6176], ["O", 0.3599, 0.3447, 0.8997], ["O", 0.5075, 0.5123, 0.9638], ["O", 0.8932, 0.0656, 0.6733], ["O", 0.1946, 0.3477, 0.9646], ["O", 0.8418, 0.6964, 0.9667], ["O", 0.1662, 0.8498, 0.9642], ["Y", 0.544, 0.3235, 0.8811], ["O", 0.2372, 0.5644, 0.7934], ["O", 0.079, 0.4175, 0.844], ["O", 0.3228, 0.6491, 0.9646], ["Y", 0.1845, 0.6517, 0.7554], ["O", 0.4784, 0.9757, 0.9659], ["Y", 0.1851, 0.6911, 0.9351], ["Y", 0.2157, 0.0356, 0.9336], ["Y", 0.9129, 0.3932, 0.8791], ["O", 0.5566, 0.6089, 0.6789], ["O", 0.9538, 0.5673, 0.7883], ["Y", 0.8203, 0.5286, 0.9376], ["O", 0.607, 0.5191, 0.8509], ["O", 0.0451, 0.4531, 0.7321], ["O", 0.5435, 0.9125, 0.8462], ["O", 0.0781, 0.1342, 0.8383], ["O", 0.8981, 0.2107, 0.7909], ["O", 0.0152, 0.0177, 0.9651], ["O", 0.3742, 0.9811, 0.684], ["Y", 0.8322, 0.8526, 0.9383], ["Y", 0.1439, 0.2435, 0.8801], ["N", 0.8549, 0.6868, 0.6769], ["Y", 0.535, 0.68, 0.7618], ["Y", 0.1316, 0.4921, 0.6439], ["O", 0.2079, 0.6572, 0.6765]]}, "structure_after_r2scan": {"lattice_angstrom": [[9.228, 5.328, 0.0], [-9.228, 5.328, 0.0], [0.0, 0.0, 47.18]], "sites_fractional": [["Si", 0.9935, 0.4967, 0.5811], ["Si", 0.1717, 0.8322, 0.5823], ["Si", 0.9984, 0.9926, 0.5803], ["Si", 0.1641, 0.3317, 0.58], ["Si", 0.3275, 0.6598, 0.5828], ["Si", 0.3274, 0.1672, 0.582], ["Si", 0.4955, 0.4998, 0.5809], ["Si", 0.6646, 0.8321, 0.5737], ["Si", 0.5032, 0.0074, 0.5867], ["Si", 0.6645, 0.3351, 0.5803], ["Si", 0.8336, 0.6665, 0.5796], ["Si", 0.8377, 0.1676, 0.5812], ["C", 0.1649, 0.6639, 0.5683], ["C", 0.3359, 0.0022, 0.5695], ["C", 0.1616, 0.1634, 0.5673], ["C", 0.331, 0.4992, 0.5673], ["C", 0.4965, 0.8337, 0.5705], ["C", 0.4962, 0.3326, 0.5679], ["C", 0.6654, 0.6658, 0.5667], ["C", 0.8332, 0.9983, 0.5674], ["C", 0.6679, 0.167, 0.5691], ["C", 0.8305, 0.4998, 0.5668], ["C", 0.0028, 0.8305, 0.5673], ["C", 0.9991, 0.3335, 0.5669], ["Si", 0.1659, 0.6656, 0.5281], ["Si", 0.3345, 0.0009, 0.5288], ["Si", 0.1661, 0.1658, 0.5276], ["Si", 0.3322, 0.4995, 0.5276], ["Si", 0.4985, 0.8337, 0.5278], ["Si", 0.4986, 0.3325, 0.5279], ["Si", 0.6665, 0.666, 0.5265], ["Si", 0.834, 0.0004, 0.5268], ["Si", 0.6662, 0.1666, 0.5284], ["Si", 0.8334, 0.4999, 0.5273], ["Si", 0.0016, 0.8328, 0.5275], ["Si", 0.9997, 0.3338, 0.5275], ["C", 0.1667, 0.5, 0.5142], ["C", 0.3333, 0.8333, 0.5142], ["C", 0.1667, 1.0, 0.5142], ["C", 0.3333, 0.3333, 0.5142], ["C", 0.5, 0.6667, 0.5142], ["C", 0.5, 0.1667, 0.5142], ["C", 0.6667, 0.5, 0.5142], ["C", 0.8333, 0.8333, 0.5142], ["C", 0.6667, 1.0, 0.5142], ["C", 0.8333, 0.3333, 0.5142], ["C", 0.0, 0.6667, 0.5142], ["C", 0.0, 0.1667, 0.5142], ["Si", 0.1667, 0.5, 0.4741], ["Si", 0.3333, 0.8333, 0.4741], ["Si", 0.1667, 1.0, 0.4741], ["Si", 0.3333, 0.3333, 0.4741], ["Si", 0.5, 0.6667, 0.4741], ["Si", 0.5, 0.1667, 0.4741], ["Si", 0.6667, 0.5, 0.4741], ["Si", 0.8333, 0.8333, 0.4741], ["Si", 0.6667, 1.0, 0.4741], ["Si", 0.8333, 0.3333, 0.4741], ["Si", 0.0, 0.6667, 0.4741], ["Si", 0.0, 0.1667, 0.4741], ["C", 0.1667, 0.6667, 0.4607], ["C", 0.3333, 0.0, 0.4607], ["C", 0.1667, 0.1667, 0.4607], ["C", 0.3333, 0.5, 0.4607], ["C", 0.5, 0.8333, 0.4607], ["C", 0.5, 0.3333, 0.4607], ["C", 0.6667, 0.6667, 0.4607], ["C", 0.8333, 0.0, 0.4607], ["C", 0.6667, 0.1667, 0.4607], ["C", 0.8333, 0.5, 0.4607], ["C", 0.0, 0.8333, 0.4607], ["C", 0.0, 0.3333, 0.4607], ["Si", 0.1667, 0.6667, 0.4207], ["Si", 0.3333, 0.0, 0.4207], ["Si", 0.1667, 0.1667, 0.4207], ["Si", 0.3333, 0.5, 0.4207], ["Si", 0.5, 0.8333, 0.4207], ["Si", 0.5, 0.3333, 0.4207], ["Si", 0.6667, 0.6667, 0.4207], ["Si", 0.8333, 0.0, 0.4207], ["Si", 0.6667, 0.1667, 0.4207], ["Si", 0.8333, 0.5, 0.4207], ["Si", 0.0, 0.8333, 0.4207], ["Si", 0.0, 0.3333, 0.4207], ["C", 1.0, 0.5, 0.4075], ["C", 0.1667, 0.8333, 0.4075], ["C", 0.0, 0.0, 0.4075], ["C", 0.1667, 0.3333, 0.4075], ["C", 0.3333, 0.6667, 0.4075], ["C", 0.3333, 0.1667, 0.4075], ["C", 0.5, 0.5, 0.4075], ["C", 0.6667, 0.8333, 0.4075], ["C", 0.5, 1.0, 0.4075], ["C", 0.6667, 0.3333, 0.4075], ["C", 0.8333, 0.6667, 0.4075], ["C", 0.8333, 0.1667, 0.4075], ["Si", 1.0, 0.5, 0.3674], ["Si", 0.1667, 0.8333, 0.3674], ["Si", 0.0, 0.0, 0.3674], ["Si", 0.1667, 0.3333, 0.3674], ["Si", 0.3333, 0.6667, 0.3674], ["Si", 0.3333, 0.1667, 0.3674], ["Si", 0.5, 0.5, 0.3674], ["Si", 0.6667, 0.8333, 0.3674], ["Si", 0.5, 1.0, 0.3674], ["Si", 0.6667, 0.3333, 0.3674], ["Si", 0.8333, 0.6667, 0.3674], ["Si", 0.8333, 0.1667, 0.3674], ["C", 0.1667, 0.6667, 0.354], ["C", 0.3333, 0.0, 0.354], ["C", 0.1667, 0.1667, 0.354], ["C", 0.3333, 0.5, 0.354], ["C", 0.5, 0.8333, 0.354], ["C", 0.5, 0.3333, 0.354], ["C", 0.6667, 0.6667, 0.354], ["C", 0.8333, 0.0, 0.354], ["C", 0.6667, 0.1667, 0.354], ["C", 0.8333, 0.5, 0.354], ["C", 0.0, 0.8333, 0.354], ["C", 0.0, 0.3333, 0.354], ["H", 0.1667, 0.6667, 0.3313], ["H", 0.3333, 0.0, 0.3313], ["H", 0.1667, 0.1667, 0.3313], ["H", 0.3333, 0.5, 0.3313], ["H", 0.5, 0.8333, 0.3313], ["H", 0.5, 0.3333, 0.3313], ["H", 0.6667, 0.6667, 0.3313], ["H", 0.8333, 0.0, 0.3313], ["H", 0.6667, 0.1667, 0.3313], ["H", 0.8333, 0.5, 0.3313], ["H", 0.0, 0.8333, 0.3313], ["H", 0.0, 0.3333, 0.3313], ["Si", 0.0014, 0.5034, 0.999], ["Si", 0.1689, 0.8371, 0.9991], ["Si", 0.0029, 0.0019, 0.0014], ["Si", 0.1762, 0.3408, 0.0004], ["Si", 0.3366, 0.6658, 0.9995], ["Si", 0.3363, 0.1703, 0.9995], ["Si", 0.5075, 0.5035, 0.9993], ["Si", 0.668, 0.8356, 0.9984], ["Si", 0.4948, 0.9975, 0.9996], ["Si", 0.6665, 0.3325, 0.0004], ["Si", 0.8358, 0.6715, 0.0013], ["Si", 0.8294, 0.1655, 0.0006], ["C", 0.1691, 0.6688, 0.0123], ["C", 0.3327, 0.0018, 0.0133], ["C", 0.1694, 0.1706, 0.0133], ["C", 0.3399, 0.5032, 0.0136], ["C", 0.501, 0.8339, 0.0124], ["C", 0.5025, 0.3355, 0.0131], ["C", 0.6692, 0.6706, 0.0134], ["C", 0.8342, 0.0015, 0.0132], ["C", 0.6642, 0.1653, 0.0134], ["C", 0.8343, 0.5014, 0.0129], ["C", 0.0034, 0.8357, 0.0138], ["C", 0.0019, 0.3351, 0.0118], ["Si", 0.1672, 0.6673, 0.0528], ["Si", 0.333, 0.0001, 0.0531], ["Si", 0.1673, 0.1675, 0.0533], ["Si", 0.3348, 0.5006, 0.0534], ["Si", 0.5002, 0.8332, 0.0528], ["Si", 0.5003, 0.3337, 0.0531], ["Si", 0.6666, 0.6673, 0.0532], ["Si", 0.833, 0.9998, 0.0532], ["Si", 0.6657, 0.166, 0.0533], ["Si", 0.8334, 0.5001, 0.0532], ["Si", 0.001, 0.8337, 0.0536], ["Si", 0.0004, 0.3336, 0.0528], ["C", 0.1667, 0.5, 0.0666], ["C", 0.3333, 0.8333, 0.0666], ["C", 0.1667, 1.0, 0.0666], ["C", 0.3333, 0.3333, 0.0666], ["C", 0.5, 0.6667, 0.0666], ["C", 0.5, 0.1667, 0.0666], ["C", 0.6667, 0.5, 0.0666], ["C", 0.8333, 0.8333, 0.0666], ["C", 0.6667, 1.0, 0.0666], ["C", 0.8333, 0.3333, 0.0666], ["C", 0.0, 0.6667, 0.0666], ["C", 0.0, 0.1667, 0.0666], ["Si", 0.1667, 0.5, 0.1067], ["Si", 0.3333, 0.8333, 0.1067], ["Si", 0.1667, 1.0, 0.1067], ["Si", 0.3333, 0.3333, 0.1067], ["Si", 0.5, 0.6667, 0.1067], ["Si", 0.5, 0.1667, 0.1067], ["Si", 0.6667, 0.5, 0.1067], ["Si", 0.8333, 0.8333, 0.1067], ["Si", 0.6667, 1.0, 0.1067], ["Si", 0.8333, 0.3333, 0.1067], ["Si", 0.0, 0.6667, 0.1067], ["Si", 0.0, 0.1667, 0.1067], ["C", 0.1667, 0.6667, 0.1201], ["C", 0.3333, 0.0, 0.1201], ["C", 0.1667, 0.1667, 0.1201], ["C", 0.3333, 0.5, 0.1201], ["C", 0.5, 0.8333, 0.1201], ["C", 0.5, 0.3333, 0.1201], ["C", 0.6667, 0.6667, 0.1201], ["C", 0.8333, 0.0, 0.1201], ["C", 0.6667, 0.1667, 0.1201], ["C", 0.8333, 0.5, 0.1201], ["C", 0.0, 0.8333, 0.1201], ["C", 0.0, 0.3333, 0.1201], ["Si", 0.1667, 0.6667, 0.1601], ["Si", 0.3333, 0.0, 0.1601], ["Si", 0.1667, 0.1667, 0.1601], ["Si", 0.3333, 0.5, 0.1601], ["Si", 0.5, 0.8333, 0.1601], ["Si", 0.5, 0.3333, 0.1601], ["Si", 0.6667, 0.6667, 0.1601], ["Si", 0.8333, 0.0, 0.1601], ["Si", 0.6667, 0.1667, 0.1601], ["Si", 0.8333, 0.5, 0.1601], ["Si", 0.0, 0.8333, 0.1601], ["Si", 0.0, 0.3333, 0.1601], ["C", 1.0, 0.5, 0.1733], ["C", 0.1667, 0.8333, 0.1733], ["C", 0.0, 0.0, 0.1733], ["C", 0.1667, 0.3333, 0.1733], ["C", 0.3333, 0.6667, 0.1733], ["C", 0.3333, 0.1667, 0.1733], ["C", 0.5, 0.5, 0.1733], ["C", 0.6667, 0.8333, 0.1733], ["C", 0.5, 1.0, 0.1733], ["C", 0.6667, 0.3333, 0.1733], ["C", 0.8333, 0.6667, 0.1733], ["C", 0.8333, 0.1667, 0.1733], ["Si", 1.0, 0.5, 0.2135], ["Si", 0.1667, 0.8333, 0.2135], ["Si", 0.0, 0.0, 0.2135], ["Si", 0.1667, 0.3333, 0.2135], ["Si", 0.3333, 0.6667, 0.2135], ["Si", 0.3333, 0.1667, 0.2135], ["Si", 0.5, 0.5, 0.2135], ["Si", 0.6667, 0.8333, 0.2135], ["Si", 0.5, 1.0, 0.2135], ["Si", 0.6667, 0.3333, 0.2135], ["Si", 0.8333, 0.6667, 0.2135], ["Si", 0.8333, 0.1667, 0.2135], ["C", 0.1667, 0.6667, 0.2268], ["C", 0.3333, 0.0, 0.2268], ["C", 0.1667, 0.1667, 0.2268], ["C", 0.3333, 0.5, 0.2268], ["C", 0.5, 0.8333, 0.2268], ["C", 0.5, 0.3333, 0.2268], ["C", 0.6667, 0.6667, 0.2268], ["C", 0.8333, 0.0, 0.2268], ["C", 0.6667, 0.1667, 0.2268], ["C", 0.8333, 0.5, 0.2268], ["C", 0.0, 0.8333, 0.2268], ["C", 0.0, 0.3333, 0.2268], ["H", 0.1667, 0.6667, 0.2495], ["H", 0.3333, 0.0, 0.2495], ["H", 0.1667, 0.1667, 0.2495], ["H", 0.3333, 0.5, 0.2495], ["H", 0.5, 0.8333, 0.2495], ["H", 0.5, 0.3333, 0.2495], ["H", 0.6667, 0.6667, 0.2495], ["H", 0.8333, 0.0, 0.2495], ["H", 0.6667, 0.1667, 0.2495], ["H", 0.8333, 0.5, 0.2495], ["H", 0.0, 0.8333, 0.2495], ["H", 0.0, 0.3333, 0.2495], ["Y", 0.4074, 0.8161, 0.6526], ["O", 0.1619, 0.3306, 0.6144], ["Y", 0.1117, 0.5831, 0.8253], ["O", 0.9189, 0.5483, 0.8484], ["O", 0.9959, 0.5583, 0.9059], ["Y", 0.9811, 0.2036, 0.7047], ["Y", 0.9976, 0.7263, 0.8808], ["N", 0.9844, 0.2581, 0.9038], ["O", 0.5044, 0.5174, 0.6147], ["O", 0.036, 0.0535, 0.7299], ["Y", 0.6548, 0.5129, 0.6423], ["Y", 0.6722, 0.0553, 0.818], ["O", 0.2027, 0.8181, 0.8411], ["O", 0.8174, 0.1605, 0.9653], ["Y", 0.6365, 0.1468, 0.9383], ["Y", 0.0972, 0.1493, 0.6445], ["O", 0.1798, 0.8294, 0.6171], ["O", 0.0495, 0.0204, 0.9112], ["N", 0.3997, 0.7089, 0.7366], ["O", 0.9884, 0.9726, 0.6147], ["N", 0.4533, 0.4308, 0.7353], ["Y", 0.7252, 0.4258, 0.8206], ["Y", 0.0091, 0.1894, 0.9445], ["Y", 0.5065, 0.9393, 0.72], ["O", 0.6642, 0.8536, 0.7933], ["O", 0.6652, 0.3442, 0.615], ["Y", 0.4523, 0.2606, 0.7656], ["O", 0.1969, 0.8363, 0.9039], ["O", 0.7505, 0.7585, 0.7379], ["O", 0.9995, 0.5112, 0.964], ["Y", 0.1569, 0.9798, 0.8144], ["O", 0.5843, 0.3023, 0.67], ["Y", 0.3886, 0.8603, 0.879], ["Y", 0.8632, 0.9742, 0.7638], ["O", 0.2768, 0.1937, 0.795], ["O", 0.7668, 0.095, 0.7343], ["O", 0.6711, 0.3272, 0.9654], ["O", 0.6864, 0.231, 0.8481], ["N", 0.5127, 0.0196, 0.6235], ["Y", 0.3949, 0.1088, 0.6511], ["O", 0.9826, 0.8726, 0.7858], ["O", 0.7934, 0.455, 0.7338], ["O", 0.6394, 0.2303, 0.7879], ["Y", 0.9811, 0.5541, 0.6991], ["O", 0.3084, 0.1718, 0.6164], ["O", 0.6781, 0.8407, 0.9638], ["Y", 0.8731, 0.6596, 0.7636], ["Y", 0.0067, 0.8088, 0.6427], ["O", 0.1652, 0.0114, 0.6686], ["Y", 0.356, 0.5321, 0.701], ["O", 0.3844, 0.0664, 0.7401], ["O", 0.8268, 0.6686, 0.6142], ["N", 0.6633, 0.5686, 0.793], ["Y", 0.3743, 0.5044, 0.9351], ["Y", 0.7543, 0.8135, 0.6913], ["Y", 0.1267, 0.2839, 0.8087], ["Y", 0.1821, 0.9643, 0.7155], ["O", 0.8546, 0.1637, 0.6153], ["Y", 0.6258, 0.4513, 0.7061], ["O", 0.3524, 0.6772, 0.9055], ["O", 0.5703, 0.85, 0.684], ["O", 0.7085, 0.3358, 0.9071], ["O", 0.0833, 0.7336, 0.7342], ["O", 0.8146, 0.6785, 0.9071], ["O", 0.918, 0.3499, 0.674], ["Y", 0.7448, 0.2335, 0.6423], ["Y", 0.6156, 0.6767, 0.8283], ["O", 0.1791, 0.3336, 0.6771], ["O", 0.9756, 0.4836, 0.6156], ["O", 0.3359, 0.1739, 0.9653], ["O", 0.4576, 0.0737, 0.9022], ["Y", 0.8345, 0.3004, 0.7599], ["O", 0.3178, 0.6512, 0.6175], ["O", 0.3436, 0.3099, 0.9013], ["O", 0.5191, 0.5099, 0.9647], ["O", 0.9028, 0.0304, 0.6733], ["O", 0.1941, 0.3557, 0.9649], ["O", 0.8419, 0.682, 0.9665], ["O", 0.1701, 0.8409, 0.9639], ["Y", 0.5286, 0.2951, 0.882], ["O", 0.238, 0.5246, 0.7948], ["O", 0.0799, 0.3807, 0.8453], ["O", 0.3335, 0.6499, 0.9648], ["Y", 0.186, 0.6109, 0.756], ["O", 0.4823, 0.9941, 0.9651], ["Y", 0.1858, 0.6764, 0.9363], ["Y", 0.246, 0.0267, 0.9319], ["Y", 0.8943, 0.3602, 0.8783], ["O", 0.559, 0.5803, 0.6796], ["O", 0.9569, 0.5264, 0.7882], ["Y", 0.8208, 0.5125, 0.938], ["O", 0.5956, 0.4794, 0.8505], ["O", 0.0468, 0.4143, 0.7328], ["O", 0.5544, 0.8716, 0.8466], ["O", 0.0824, 0.0942, 0.839], ["O", 0.9009, 0.1718, 0.7917], ["O", 0.0056, 0.0012, 0.9665], ["O", 0.3739, 0.9514, 0.6851], ["Y", 0.8401, 0.8381, 0.938], ["Y", 0.123, 0.2041, 0.8806], ["N", 0.8576, 0.6577, 0.6779], ["Y", 0.5396, 0.6405, 0.7612], ["Y", 0.1267, 0.4693, 0.6435], ["O", 0.2131, 0.6278, 0.6774]]}, "definitions": "The barrier for holes is the channel's valence edge less the insulator's, and that for electrons is the insulator's conduction edge less the channel's. By our own rule, the glass's valence edge passes over one filled level for every 20 anions, which in oxides usually puts it 0.2 to 0.7 eV under the highest, and with nitrogen can put it further. Its conduction edge passes over up to as many empty levels that are spread over fewer than ten atoms.", "run_times": ["r²SCAN and HSE06 on the channel's crystal (8 atoms): 8 s on 16 vCPUs (Intel Xeon).", "melt, quench and vibrations of the glass with PET-MAD, 6 runs (102 atoms): 1,821 to 2,378 s each on 4 vCPUs (AMD EPYC).", "r²SCAN relaxation of the glass in the DFT code, 6 runs (102 atoms): 200 to 579 s each on 16 vCPUs (AMD EPYC, Intel Xeon).", "levels of the glass in the DFT code, once with HSE06 and twice with dielectric-dependent PBE0, 6 runs (102 atoms): 327 to 630 s each on 16 vCPUs (AMD EPYC, Intel Xeon).", "melt and quench of the insulator on the channel with PET-MAD, 10 runs (272 atoms): 555 to 1,531 s each on 16 vCPUs (AMD EPYC, Intel Xeon).", "r²SCAN relaxation of the stack in the DFT code, 10 runs (368 atoms): 275 to 807 s each on 16 vCPUs (AMD EPYC, Intel Xeon)."]}